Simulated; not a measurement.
{"formula": "Au7Bi2", "space_group": "R-3m", "property": "orbital make-up of the electronic states", "method": {"name": "r²SCAN, with Löwdin's projections of the states", "program": "our DFT code", "known_error": "In our tests on 61 crystals, our DFT code and VASP agreed within 0.05 eV on a centre and 1 point on a share nine times in ten, but another choice of orbitals often changes a share by 10 to 60% of itself, and typically moves a centre by 0.1 eV, or by 0.3 for an early metal's d and 0.7 for a metal's p."}, "notes": ["Our DFT code projects the states on free atoms' orbitals, made orthogonal by Löwdin's method, and our own script averages over energy, so counts and shares are approximate.", "A shell's centre is the mean energy of the middle 80% of its filled states, over all its element's atoms, and its marks are the means around their 10% and 90% points. Its count includes its share of the bonds, so a formally empty shell has one too.", "Energies are from the Fermi level, and states are counted down to −12 eV, or −17 for Bi 6s and Bi 6p. A shell may have gaps between its marks, so its centre is a mean and needn't be a level. Weight in a distant band can pull a mark far out, and the centre too.", "Densities of states are of both spins, and are converged to about 5%, except beside narrow peaks and in dips. Those at the Fermi level are averaged over about 0.1 eV, so beside a steep edge they take in its tail.", "The rest of the states lies in shells that aren't named, such as most elements' outer s, or in no orbital, as between the atoms. Most metals' empty p shells aren't projected on, so their neighbours' counts and shares take in part of that weight.", "These states are calculated without spin–orbit coupling, which would split Au 5d and Bi 6p."], "values": {"filled_shells": {"Au 5d": {"electrons_per_atom": 9.7, "centre_eV": -4.16, "lower_mark_eV": -6.0, "upper_mark_eV": -2.3}, "Bi 6s": {"electrons_per_atom": 2.0, "centre_eV": -10.91, "lower_mark_eV": -12.3, "upper_mark_eV": -4.8}, "Bi 6p": {"electrons_per_atom": 3.1, "centre_eV": -3.17, "lower_mark_eV": -6.6, "upper_mark_eV": -0.5}}, "states_at_the_fermi_level_per_eV_per_atom": 0.18, "mean_states_per_eV_per_atom_in_ranges_from_the_fermi_level": {"−1.5 to 0 eV": 0.45, "−0.3 to 0 eV": 0.25, "0 to 0.3 eV": 0.18, "0 to 1.5 eV": 0.3}, "shares_at_the_fermi_level_percent": {"Bi 6p": 43, "Au 5d": 19, "Bi 6s": 1, "the rest": 37}, "states_at_the_fermi_level_per_eV_per_atom_of_its_element": {"Au 5d": 0.043, "Bi 6s": 0.007, "Bi 6p": 0.35}}, "structure": {"cell": {"a": 5.625, "c": 41.733}, "sites": [["Au", "3a", 0, 0, 0], ["Au", "6c", 0, 0, 0.1125], ["Au", "6c", 0, 0, 0.2212], ["Au", "9d", 0.5, 0, 0.5], ["Au", "18h", 0.1653, 0.8347, 0.7222], ["Bi", "6c", 0, 0, 0.3531], ["Bi", "6c", 0, 0, 0.4325]], "relaxed_in": "r²SCAN", "starting_structure": "a calculated one from the Alexandria database"}, "ground_state": {"method": "r²SCAN", "program": "our DFT code", "energy_above_hull_meV_per_atom": 47, "magnetic_order": "none"}, "notes_on_the_results": {"notes": ["Within 1.5 eV of the Fermi level the density of states, per eV and atom and averaged over about 0.1 eV, is highest (0.84) at −1.35 eV. Within 1.5 eV of the Fermi level it is lowest (0.16) at +0.05 eV.", "The remaining notes are on the crystal's structure and ground state.", "Spin–orbit coupling takes the ground state's density of states at the Fermi level from 0.18 to 0.24 per eV per atom."]}, "run_times": {"this_property": ["Our DFT code, r²SCAN single point with density of states (18 atoms, 8×8×8 k-mesh, 14×14×14 k-mesh for the density of states): 67 s on 16 vCPUs (AMD EPYC)."]}}